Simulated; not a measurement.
{"formula": "C2H4CdN8O2", "space_group": "P-1", "property": "point defect", "of": {"defect": "O vacancy", "site": ["O", "2i", 0.1465, 0.4175, 0.6959]}, "method": {"name": "DD-RSH-CAM supercell at one k-point, with the atoms held where r²SCAN+rVV10 left them after a search in PBEsol, and corrected for its size", "program": "VASP 6.6.1, with our DFT code for the band gap and the permittivities, and pydefect 0.10.1 for the correction", "known_error": "Seven anion vacancies' levels were 0.2 eV from measured ones on average."}, "notes": ["Charges from +2 to −2 were calculated, in a supercell of 136 atoms whose images lie 8.9 Å apart. There, at one mean-value k-point, away from Γ, VASP relaxed 16 defect structures with PBEsol, and then, with r²SCAN+rVV10, the best at each charge that the defect held. A relaxation stops, often at its first step in the second functional, once it is predicted to gain under 4 meV more in the first or 8 meV in the second, and that gain is counted. One that runs out of steps may have up to 50 meV left. The size correction (after Kumagai and Oba) uses a static permittivity of 4.8 to 5.8 by axis. Of three sites it is on the one that is lowest at a charge of 0, by 0.19 and 0.27 eV in PBEsol. Its other charges were started only there, and on another site its levels may differ. Of the four sites that O has, only three were calculated.", "Only the nearest neighbours are listed, so longer bonds may be left out.", "In our tests on nine oxides of Zn, Cd or main-group metals, DD-RSH-CAM's gap was always wider than the measured one, by 0.7 eV on average. So this gap may be too wide, and levels may lie nearer one edge or both than is given.", "The remaining notes are on the crystal's structure and ground state.", "The gap in r²SCAN+rVV10 is typically 20 to 30% too narrow, by our tests."], "caution": "Some of these results are doubtful; see the notes after them.", "values": {"host_band_gap_eV": 6.53, "stable_charges": [2, 0], "transition_levels": [{"charges": "+2/0", "above_valence_band_eV": 2.72, "below_conduction_band_eV": 3.81}]}, "structure": {"cell": {"a": 6.518, "b": 8.926, "c": 13.06, "alpha": 75.16, "beta": 81.02, "gamma": 68.21}, "sites": [["Cd", "2i", 0.2316, 0.4733, 0.2798], ["Cd", "2i", 0.2362, 0.9959, 0.2104], ["C", "2i", 0.2355, 0.642, 0.0382], ["C", "2i", 0.2417, 0.4796, 0.0364], ["C", "2i", 0.2603, 0.9807, 0.4533], ["C", "2i", 0.2649, 0.8175, 0.4552], ["O", "2i", 0.1465, 0.4175, 0.6959], ["O", "2i", 0.1464, 0.9507, 0.7475], ["O", "2i", 0.3687, 0.1153, 0.812], ["O", "2i", 0.3789, 0.6167, 0.7525], ["N", "2i", 0.2204, 0.6863, 0.13], ["N", "2i", 0.2239, 0.3714, 0.1262], ["N", "2i", 0.2248, 0.8395, 0.1013], ["N", "2i", 0.2369, 0.2378, 0.0945], ["N", "2i", 0.2407, 0.8852, 0.9976], ["N", "2i", 0.2477, 0.1987, 0.4951], ["N", "2i", 0.2479, 0.7627, 0.9553], ["N", "2i", 0.249, 0.0456, 0.5362], ["N", "2i", 0.2557, 0.5755, 0.5], ["N", "2i", 0.2569, 0.2241, 0.3916], ["N", "2i", 0.2622, 0.2637, 0.9905], ["N", "2i", 0.2584, 0.6978, 0.5398], ["N", "2i", 0.266, 0.4158, 0.9514], ["N", "2i", 0.2608, 0.6196, 0.3966], ["N", "2i", 0.2642, 0.0895, 0.362], ["N", "2i", 0.2668, 0.7722, 0.3651], ["H", "2i", 0.1875, 0.9786, 0.67], ["H", "2i", 0.1994, 0.4282, 0.6209], ["H", "2i", 0.228, 0.3051, 0.7341], ["H", "2i", 0.2296, 0.8327, 0.7724], ["H", "2i", 0.315, 0.6276, 0.6864], ["H", "2i", 0.2901, 0.0453, 0.8019], ["H", "2i", 0.3269, 0.5397, 0.8087], ["H", "2i", 0.3243, 0.1335, 0.8847]], "relaxed_in": "r²SCAN+rVV10", "starting_structure": "a measured one from the Crystallography Open Database"}, "ground_state": {"method": "r²SCAN+rVV10", "program": "our DFT code", "energy_above_hull_meV_per_atom": 214, "magnetic_order": "none"}, "notes_on_the_results": {"notes": ["VASP then ran DD-RSH-CAM on three of the defect's structures and on the perfect cell, with the atoms held. Those are the states that were stable in r²SCAN or might become so, and the hybrid hasn't tested any other charge. The valence-band top is the perfect cell's highest level, moved by r²SCAN's step from its k-point to the true top, and the gap of 6.5 eV is DD-RSH-CAM's by our DFT code. DD-RSH-CAM's share of exact exchange falls from 100% at short range to 35% at long range, which is the inverse of the crystal's electronic permittivity, and is half way between at 0.3 Å.", "As the Fermi level rises through the gap, the defect's charge goes from +2 to 0. (+2/0) lies 2.72 eV above the valence-band top and 3.81 eV below the conduction-band bottom. It takes more than one electron at once (negative U), and there the charge +1 lies 0.67 eV higher. No negative state was found to be stable in the gap.", "Counting from the valence-band top, the study from r²SCAN+rVV10's energies, in HSE06's gap of 4.8 eV, has (+2/0) at 1.64 eV. That puts (+2/0) 3.21 eV below HSE06's conduction-band bottom.", "At a charge of 0, its 2 nearest H (at first 0.98 Å away) move about 0.6 Å inwards, and two H have formed a bond of 0.74 Å. At a charge of +2, one H atom nearby moves 1.1 Å away from the site, and then has 1 N at 1.02 Å, while one other H atom moves 1.1 Å away from the site, and 6 atoms have between them formed 2 H–O bonds of 0.97 to 1.05 Å and 1 H–N bond of 1.02 Å.", "At a charge of +2, DD-RSH-CAM leaves a force of 1.7 eV/Å, net of any in the perfect cell, on an atom, so that state might gain up to some tenths of an eV by relaxing."]}, "run_times": {"this_property": ["Our DFT code, r²SCAN DFPT permittivity and Born charges with their ground state (68 atoms, 18 k-points, further k-points of its own for the field's response): 60 s on 16 vCPUs (Intel Xeon).", "Our DFT code, RPA@r²SCAN dielectric matrix at one q-point with its ground state (68 atoms, 2 k-points, 2,838 empty bands, 100 eV screening cutoff): 6.4 min on 16 vCPUs (Intel Xeon).", "Our DFT code, DD-RSH-CAM single point (68 atoms, 12 k-points): 4.3 min on 32 vCPUs (Intel Xeon).", "Our DFT code, DD-RSH-CAM's screened stand-in single point with band energies (68 atoms, 12 k-points, bands at 1 k-point): 4.4 min on 32 vCPUs (Intel Xeon).", "Our DFT code, r²SCAN single point, 2 runs (68 atoms): 10 s (18 k-points) and 26 s (72 k-points) on 16 vCPUs (AMD EPYC).", "Our DFT code, r²SCAN single point with band energies, 3 runs (68 atoms): from 19 s (32 k-points, bands at 4 k-points) to 34 s (18 k-points, bands at 70 k-points) on 16 vCPUs, summing to 84 s.", "Our DFT code, HSE06 single point with band energies (68 atoms, 12 k-points, bands at 1 k-point): 3.1 min on 32 vCPUs (Intel Xeon).", "Our DFT code, r²SCAN DFPT Γ-point phonons, permittivity and Born charges with their ground state (68 atoms, 18 k-points, further k-points of its own for the field's response): 3.7 min on 16 vCPUs (AMD EPYC).", "pydefect, finite-size charge corrections, 15 runs: 2 to 4 s each on 4 vCPUs, summing to 42 s.", "Its runs, timed or not, include those on the perfect crystal, and the semilocal search for the defect's structures."]}}